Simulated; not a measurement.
{"formula": "Zr3Fe2Zn3", "space_group": "P-62m", "property": "Bader charges", "method": {"name": "r²SCAN, with Bader's analysis of the density", "program": "our DFT code", "known_error": "In our tests on over 100 crystals, our DFT code's and VASP's mean charges of an element differed by 0.01 e in the median, and by about 0.3 e at most, in perchlorates, where our DFT code's match a calculation with all the electrons."}, "notes": ["A Bader charge is not an oxidation state: in a salt it's usually smaller, and in an alloy it also counts how the atoms share the space.", "Our own script averages the atoms' charges, and gives any maximum of the density on a bond between two like atoms of a non-metal or metalloid to those atoms.", "Electrons between the atoms, as in an electride, count as an atom's unless the density has a maximum there.", "The remaining notes are on the crystal's structure and ground state.", "r²SCAN puts the magnetic metals Cr, Fe and Co too low in energy beside many of their compounds, so one that has been made can seem unstable, most of all where that element is among its competing phases.", "r²SCAN can give a metal moments that are too large, or that the real one lacks, and can choose the wrong order."], "structure": {"cell": {"a": 6.651, "c": 3.57}, "sites": [["Zr", "3f", 0.4058, 0, 0], ["Fe", "2d", "1/3", "2/3", 0.5], ["Zn", "3g", 0.7659, 0, 0.5]], "relaxed_in": "r²SCAN", "starting_structure": "a guess, made by putting other elements into a known structure and scaling its cell"}, "values": {"mean_charges_e": {"Zr": 1.34, "Fe": -1.07, "Zn": -0.63}, "mean_basin_volumes_Å3": {"Zr": 15.3, "Fe": 17.4, "Zn": 18.7}}, "ground_state": {"method": "r²SCAN", "program": "our DFT code", "energy_above_hull_meV_per_atom": 157, "magnetic_order": "ferromagnetic"}, "run_times": {"this_property": ["Our DFT code, r²SCAN single point with Bader charges (8 atoms, 896 k-points, spin-polarised): 1.8 min on 4 vCPUs (AMD EPYC)."]}}